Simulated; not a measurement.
{"formula": "Ag3Ga8", "space_group": "Pm-3m", "property": "plasma frequency and Fermi velocity", "method": {"name": "r²SCAN", "program": "The DFT code and BoltzTraP2 26.3.1", "known_error": "In our tests on 28 metals, its plasma frequencies missed the measured ones by 13% in the median and were mostly too high, most of all in the magnets Fe and FeSn, at 1.7 and 2.6 times the measured."}, "notes": ["BoltzTraP2 interpolated the bands from 1785 irreducible k-points. The sums over the Fermi surface are at 300 K, without spin–orbit coupling. The plasma frequency is Drude's, unscreened. All electrons are taken to have one mean free path λ, which isn't calculated. Correlations that make electrons heavier are left out."], "values": {"plasma_frequency_eV": 6.41, "rms_fermi_velocity_1e5_m_per_s": 9.62, "resistivity_times_mean_free_path_1e-16_ohm_m2": 12.1}, "structure": {"cell": {"a": 5.948}, "sites": [["Ag", "3c", 0, 0.5, 0.5], ["Ga", "8g", 0.224, 0.224, 0.224]], "relaxed_in": "r²SCAN", "starting_structure": "a calculated one from the Alexandria database"}, "ground_state": {"method": "r²SCAN", "program": "dft", "energy_above_hull_meV_per_atom": 90, "magnetic_order": "none"}, "notes_on_the_results": {"notes": ["On their own k-mesh, these sums have 0.33 states per eV and atom at the Fermi level."]}, "run_times": {"this_property": ["r²SCAN single point with band energies, 2 runs (11 atoms, 256 k-points): 13 s (bands at 28 k-points) and 17 s (bands at 56 k-points) on 4 vCPUs (AMD EPYC).", "r²SCAN single point with band energies, 10 runs (11 atoms, 256 k-points): from 8 s (bands at 110 k-points) to 32 s (bands at 892 k-points) on 16 vCPUs (AMD EPYC), summing to 3.3 min.", "BoltzTraP2, band interpolation and Boltzmann transport, 6 runs (11 atoms, 9 bands): from 14 s (28 irreducible k-points) to 62 s (1,785 irreducible k-points) on 4 vCPUs (AMD EPYC), summing to 2.8 min.", "Together these used 66 vCPU-minutes."]}}